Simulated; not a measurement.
{"formula": "CoF3", "space_group": "I4/mcm", "property": "infrared spectrum", "method": {"name": "r²SCAN+U (U = 2.3 eV on Co), from the harmonic vibrations at Γ and the Born charges, with those charges from Berry phases, and with the electronic permittivity in HSE06", "program": "dft", "known_error": "In our tests of r²SCAN on 200 measured infrared and Raman lines of 41 crystals, half of the frequencies were within 1.6% and nine in ten within 7%, soft ones worst, but no intensity was compared with a measurement; none of those tests was on a magnet."}, "notes": ["In our tests HSE06's electronic permittivity was 5% below the measured one in MnO, and 7 to 25% below PBEsol+U's in four oxides.", "Only a few kinds of bond are examined in naming a mode's motion, so it may also stretch others.", "The lines are at their harmonic, transverse frequencies, and a negative one is imaginary. Stability away from Γ wasn't calculated. Intensities are areas, averaged over directions and for a mole of the formula as it's written. A relative one has the largest as 100, and is null where symmetry forbids the line. Brackets give the direction of the field that is absorbed. Only the main shares of the kinetic energy are given.", "The remaining notes are on the crystal's structure and ground state.", "In our tests on five chlorides and bromides, the gap in r²SCAN with a U was up to 1.5 eV too narrow. We have tested no fluoride, whose gap may be several eV too narrow.", "r²SCAN+U can choose the wrong magnetic order, or give one to a crystal that really has none."], "values": {"infrared_active_lines": 11, "strongest_line_cm-1": null, "as_calculated_for_the_unstable_structure": {"strongest_line_cm-1": 550, "its_intensity_km_per_mol": 994, "total_intensity_km_per_mol": 2048, "highest_polar_longitudinal_frequency_cm-1": 706, "lines": [{"frequency_cm-1": -55, "symmetry": "B2u", "relative_intensity": null, "raman_active": false, "kinetic_energy": "F 100%"}, {"frequency_cm-1": -55, "symmetry": "B1g", "relative_intensity": null, "raman_active": true, "kinetic_energy": "F 100%"}, {"frequency_cm-1": 81, "symmetry": "Eg", "relative_intensity": null, "raman_active": true, "kinetic_energy": "F 75%, Co 25%"}, {"frequency_cm-1": 81, "symmetry": "Eu (⊥ c)", "relative_intensity": 0, "raman_active": false, "kinetic_energy": "F 99%"}, {"frequency_cm-1": 83, "symmetry": "Eg", "relative_intensity": null, "raman_active": true, "kinetic_energy": "F 73%, Co 27%"}, {"frequency_cm-1": 137, "symmetry": "Eu (⊥ c)", "relative_intensity": 0, "raman_active": false, "kinetic_energy": "F 100%"}, {"frequency_cm-1": 161, "symmetry": "Eu (⊥ c)", "relative_intensity": 3, "raman_active": false, "kinetic_energy": "F 98%"}, {"frequency_cm-1": 177, "symmetry": "B1u", "relative_intensity": null, "raman_active": false, "kinetic_energy": "F 100%"}, {"frequency_cm-1": 181, "symmetry": "B2g", "relative_intensity": null, "raman_active": true, "kinetic_energy": "F 100%"}, {"frequency_cm-1": 184, "symmetry": "Eg", "relative_intensity": null, "raman_active": true, "kinetic_energy": "F 65%, Co 35%"}, {"frequency_cm-1": 203, "symmetry": "A1g", "relative_intensity": null, "raman_active": true, "kinetic_energy": "F 88%"}, {"frequency_cm-1": 204, "symmetry": "Eu (⊥ c)", "relative_intensity": 11, "raman_active": false, "kinetic_energy": "F 88%"}, {"frequency_cm-1": 211, "symmetry": "Eg", "relative_intensity": null, "raman_active": true, "kinetic_energy": "F 95%"}, {"frequency_cm-1": 217, "symmetry": "Eu (⊥ c)", "relative_intensity": 26, "raman_active": false, "kinetic_energy": "F 74%, Co 26%"}, {"frequency_cm-1": 231, "symmetry": "A2u (∥ c)", "relative_intensity": 15, "raman_active": false, "kinetic_energy": "F 65%, Co 35%"}, {"frequency_cm-1": 258, "symmetry": "B1u", "relative_intensity": null, "raman_active": false, "kinetic_energy": "Co 88%"}, {"frequency_cm-1": 259, "symmetry": "B2g", "relative_intensity": null, "raman_active": true, "kinetic_energy": "Co 88%"}, {"frequency_cm-1": 260, "symmetry": "A2g", "relative_intensity": null, "raman_active": false, "kinetic_energy": "F 100%"}, {"frequency_cm-1": 260, "symmetry": "A1u", "relative_intensity": null, "raman_active": false, "kinetic_energy": "F 100%"}, {"frequency_cm-1": 346, "symmetry": "Eg", "relative_intensity": null, "raman_active": true, "kinetic_energy": "Co 88%"}, {"frequency_cm-1": 347, "symmetry": "Eu (⊥ c)", "relative_intensity": 5, "raman_active": false, "kinetic_energy": "Co 88%"}, {"frequency_cm-1": 394, "symmetry": "A1g", "relative_intensity": null, "raman_active": true, "kinetic_energy": "Co 88%"}, {"frequency_cm-1": 452, "symmetry": "A2u (∥ c)", "relative_intensity": 0, "raman_active": false, "kinetic_energy": "F 100%", "motion": "stretches Co–F"}, {"frequency_cm-1": 459, "symmetry": "A1g", "relative_intensity": null, "raman_active": true, "kinetic_energy": "F 100%", "motion": "stretches Co–F"}, {"frequency_cm-1": 494, "symmetry": "B1u", "relative_intensity": null, "raman_active": false, "kinetic_energy": "F 90%", "motion": "stretches Co–F"}, {"frequency_cm-1": 496, "symmetry": "B2g", "relative_intensity": null, "raman_active": true, "kinetic_energy": "F 90%", "motion": "stretches Co–F"}, {"frequency_cm-1": 537, "symmetry": "A2u (∥ c)", "relative_intensity": 47, "raman_active": false, "kinetic_energy": "F 86%", "motion": "stretches Co–F"}, {"frequency_cm-1": 547, "symmetry": "Eg", "relative_intensity": null, "raman_active": true, "kinetic_energy": "F 79%, Co 21%", "motion": "stretches Co–F"}, {"frequency_cm-1": 550, "symmetry": "Eu (⊥ c)", "relative_intensity": 100, "raman_active": false, "kinetic_energy": "F 80%, Co 20%", "motion": "stretches Co–F"}, {"frequency_cm-1": 591, "symmetry": "A2u (∥ c)", "relative_intensity": 0, "raman_active": false, "kinetic_energy": "F 100%", "motion": "stretches Co–F"}, {"frequency_cm-1": 653, "symmetry": "B1u", "relative_intensity": null, "raman_active": false, "kinetic_energy": "F 97%", "motion": "stretches Co–F"}, {"frequency_cm-1": 654, "symmetry": "B2g", "relative_intensity": null, "raman_active": true, "kinetic_energy": "F 97%", "motion": "stretches Co–F"}]}}, "structure": {"cell": {"a": 5.371, "c": 15.316}, "sites": [["Co", "8g", 0, 0.5, 0.125], ["F", "4b", 0, 0.5, 0.25], ["F", "4d", 0, 0.5, 0], ["F", "16l", 0.2424, 0.7424, 0.125]], "relaxed_in": "r²SCAN+U (U = 2.3 eV on Co)", "starting_structure": "a calculated one from the Materials Project"}, "ground_state": {"method": "r²SCAN+U", "program": "dft", "energy_above_hull_meV_per_atom": 18, "magnetic_order": "antiferromagnetic"}, "notes_on_the_results": {"notes": ["By symmetry, the optical modes are 3A1g + B1g + 4B2g + 6Eg, seen in Raman spectra alone; 4A2u + 7Eu, seen in infrared spectra alone; and A1u + A2g + 4B1u + B2u, seen in neither.", "No line or strength counts as a value, since the structure is unstable.", "The Born charges, as means over directions and each element's atoms, are 3.95 for Co and −1.32 for F. A line's dipole needn't follow from the mean Born charges, since their principal values run from −2.81 to −0.57 for F.", "An imaginary frequency means that in r²SCAN+U the crystal would distort along that vibration. Moving the atoms along the vibration at 55i cm⁻¹ would lower the space group to I-4c2.", "The remaining notes are on the crystal's structure and ground state.", "The crystal lies 18 meV per atom above another structure of this formula, in space group C2/c."]}, "run_times": {"this_property": ["r²SCAN+U finite-difference Γ-point phonons with their ground state (32 atoms, 32 k-points, spin-polarised): 12 min on 16 vCPUs (Intel Xeon).", "r²SCAN+U single point with Berry-phase polarisation, 12 runs (32 atoms, 72 k-points, spin-polarised): 23 s to 3.0 min each on 16 vCPUs (Intel Xeon), summing to 21 min.", "HSE06 single point (32 atoms, 16 k-points, spin-polarised): 4.5 min on 16 vCPUs (Intel Xeon).", "HSE06 DFPT permittivity and Born charges with their ground state (32 atoms, 16 k-points, further k-points of its own for the field's response, spin-polarised): 7.2 min on 32 vCPUs (Intel Xeon).", "Together these used 14 vCPU-hours."]}}